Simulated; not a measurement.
{"formula": "CsLiCdO2", "space_group": "C2/m", "property": "effective masses", "method": {"name": "r²SCAN without spin–orbit coupling or phonons, as the bare bands' conductivity masses, averaged over each edge's carriers at 300 K", "program": "The DFT code and BoltzTraP2 26.3.1", "known_error": "In our tests against HSE06 with spin–orbit coupling, r²SCAN's mean masses were 8% off for the electrons of 12 semiconductors and 13% off for the holes of nine, which were mostly too light."}, "notes": ["A carrier's mass is the harmonic mean over directions.", "The distance to the next band is the least at one k-point, among the states within 0.1 eV of the edge.", "Coordinates of k are in the reciprocal axes of the conventional cell.", "The remaining notes are on the crystal's structure and ground state.", "The gap of an oxide of Zn, Cd, In or tetravalent Sn in r²SCAN is often half the real one."], "values": {"electron_mass_mₑ": 0.37, "electron_masses_by_direction_mₑ": {"along b": 0.31, "at 13° from the normal to the bc plane": 0.34, "at 13° from c": 0.52}, "electron_density_of_states_mass_mₑ": 0.37, "effective_density_of_conduction_states_at_300_K_per_cm3": 5.7e+18, "conduction_bottom_at": "Γ", "distance_to_the_next_conduction_band_eV": 1.42, "hole_mass_mₑ": 2.8, "hole_masses_by_direction_mₑ": {"along c": 1.9, "along b": 2.3, "normal to the bc plane": 9.0}, "hole_density_of_states_mass_mₑ": 4.8, "effective_density_of_valence_states_at_300_K_per_cm3": 2.6e+20, "valence_top_at": "zone-boundary point k = (1, 0, 0)", "distance_to_the_next_valence_band_eV": 0.0}, "structure": {"cell": {"a": 11.53, "b": 3.681, "c": 8.385, "beta": 101.5}, "sites": [["Cs", "4i", 0.1592, 0, 0.1459], ["Li", "4i", 0.1888, 0, 0.5443], ["Cd", "4i", 0.4526, 0, 0.326], ["O", "4i", 0.1325, 0, 0.7746], ["O", "4i", 0.3606, 0, 0.5512]], "relaxed_in": "r²SCAN", "starting_structure": "a calculated one from the Alexandria database"}, "ground_state": {"method": "r²SCAN", "program": "dft", "energy_above_hull_meV_per_atom": 1, "magnetic_order": "none"}, "notes_on_the_results": {"notes": ["The remaining notes are on the crystal's structure and ground state.", "The crystal's relaxation began in space group P-1 with 10 atoms in the primitive cell, and ended within 0.03 Å of the higher symmetry of space group C2/m."]}, "run_times": {"this_property": ["r²SCAN single point with band energies, 5 runs (10 atoms, 64 k-points): from 9 s (bands at 271 k-points) to 17 s (bands at 320 k-points) on 16 vCPUs (Intel Xeon), summing to 63 s.", "r²SCAN single point with band energies (10 atoms, 64 k-points, bands at 1 k-point): 12 s on 4 vCPUs (Intel Xeon).", "BoltzTraP2, band interpolation and Boltzmann transport (10 atoms, 5 bands, 695 irreducible k-points): 10 s on 4 vCPUs (AMD EPYC).", "Together these used 18 vCPU-minutes."]}}